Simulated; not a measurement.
{"formula": "Zn2CoPoO6", "space_group": "C2/c", "property": "refractive index and optical absorption", "method": {"name": "r²SCAN+U by independent particles, moved to HSE06's gap, without excitons, local fields, phonons or spin–orbit coupling", "program": "dft", "known_error": "Our tests don't cover a spectrum that fails its checks."}, "notes": ["HSE06 can hold up moments and open a false gap in a compound that is really a metal, as many with one d electron or a mixed valence are.", "The remaining notes are on the crystal's structure and ground state.", "Nearly all the compounds of Po from which the hull is built are copies of like elements' compounds, so a missing competing phase is likelier than usual.", "The ground state's two gaps alone don't show whether spin–orbit coupling has inverted the bands.", "Without spin–orbit coupling, the gap in r²SCAN+U of a compound of Pb, Bi or Po can be far wider than the real one, as it is in PbTe and Bi₂Te₃.", "r²SCAN+U can choose the wrong magnetic order, or give one to a crystal that really has none."], "caution": "Some of these results are doubtful; see the notes after them.", "values": {"refractive_index_at_589_nm": null, "onset_of_direct_absorption_at_1_per_μm_eV": null}, "structure": {"cell": {"a": 9.838, "b": 9.198, "c": 5.434, "beta": 99.18}, "sites": [["Zn", "8f", 0.1905, 0.0958, 0.3074], ["Co", "4e", 0, 0.4123, 0.25], ["Po", "4e", 0, 0.7657, 0.25], ["O", "8f", 0.1085, 0.2536, 0.102], ["O", "8f", 0.1083, 0.4091, 0.6194], ["O", "8f", 0.1322, 0.0863, 0.6357]], "relaxed_in": "r²SCAN+U (U = 2.3 eV on Co)", "starting_structure": "a guess, made by putting other elements into another crystal's structure, with its cell estimated from like compounds, by learned potentials and a fit to DFT's volumes"}, "ground_state": {"method": "r²SCAN+U", "program": "dft", "energy_above_hull_meV_per_atom": 79, "magnetic_order": "ferromagnetic", "kind_of_order_is_decided_in_this_method": false}, "notes_on_the_results": {"notes": ["The unshifted direct gap is under 0.15 eV. The dipoles grow as one over that gap, and a shift doesn't shrink them, so the absorption near the edge can be far too high. So none of the figures in these notes is given as a value.", "Optical spectrum by independent particles, in the DFT code with r²SCAN+U, without excitons, local fields, phonons or spin–orbit coupling. Every transition is moved up by 0.55 eV, which makes the least direct gap 0.69 eV, as in HSE06. The band gap in HSE06 is 0.63 eV, and without phonons nothing is absorbed between the two.", "The transition across r²SCAN+U's least direct gap, at Γ, is weak: its Kane energy 2|p|²/m is 0.06 eV, as a mean over polarisations. The first one at that point whose mean Kane energy is 1 eV or more lies 0.82 eV higher.", "Averaged over polarisations, absorption reaches 1 per μm (10⁴ cm⁻¹) at 1.30 eV, which is 0.67 eV above the band gap of 0.63 eV, and 10 per μm at 2.00 eV. At 589 nm (2.10 eV) it is 15 per μm. Direct absorption that is under 1 per μm, but can still matter in a thick piece, begins at the least direct gap of 0.69 eV.", "Some polarisation reaches 1 per μm at 0.98 eV, and at 1.51 eV all of them do, a spread of 0.53 eV. The first polarisation lies perpendicular to the ab plane and the last nearly perpendicular to the bc plane, 84° apart.", "Up to 8 eV, the mean ε₂, smoothed by 0.1 eV, has a peak of 3.8 at 2.3 eV.", "With the ions held, the mean permittivity is 5.64 in the static limit, for a long-wave index of 2.38 and a birefringence of 0.236. At 589 nm the mean refractive index is 2.66 (2.41 nearly perpendicular to the bc plane, 2.67 along b and 2.89 at 3° from c), with a birefringence of 0.480. That photon's energy lies above the direct gap, so the index there is the real part of a complex one, and can change fast with the wavelength. The mean index doesn't rise from 656 nm to 486, where it is 2.75 and 2.31, so it has no Abbe number.", "Sunlight (AM1.5G) offers 61.3 mA/cm² above the band gap of 0.63 eV, of which a film 500 nm thick on a mirror, with no reflection at its front, absorbs 42.9 by direct transitions. With only the radiative loss of a perfect absorber with that gap, the film's efficiency would be 13.9%.", "The shift exceeds the gap that it corrects, so the strength of the absorption near the edge is uncertain. In a magnet one shift for all transitions is crude, and those within an ion's own shell, which colour many such crystals, are missing. With Po, spin–orbit coupling could lower the edge by anything from almost nothing to about 1.2 eV, and no value from this spectrum is corrected for that. If p, d or f levels of Po form a band edge, spin–orbit coupling mixes them, which can brighten a weak or forbidden transition, though not one that parity forbids, and can shrink the spread between polarisations.", "The remaining notes are on the crystal's structure and ground state.", "The magnetic order is undecided, since the lowest states are too close to rank with confidence."]}, "run_times": {"this_property": ["HSE06 single point with band energies, 3 runs (20 atoms, 36 k-points, bands at 5 k-points, spin-polarised): 2.5 to 2.9 min each on 16 vCPUs (Intel Xeon), summing to 8.0 min.", "PBEsol+U single point, 2 runs (20 atoms, 12 k-points, spin-polarised): 38 to 48 s each on 4 vCPUs (Intel Xeon).", "PBEsol+U search for the lowest filling of the orbitals (20 atoms, 12 k-points, spin-polarised, light settings): 5.9 min on 4 vCPUs (Intel Xeon).", "r²SCAN+U single point with independent-particle optics, 2 runs (20 atoms, 405 k-points, spin-polarised): 4.9 min (1 k-point for the optics, 34 empty bands) and 45 min (65 empty bands, k·p interpolation between the k-points) on 16 vCPUs (Intel Xeon).", "Together these used 16 vCPU-hours."]}}